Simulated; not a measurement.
{"formula": "MnFeSi2", "space_group": "Fm-3m", "property": "magnetic moments under pressure", "method": {"name": "r²SCAN, from cells of slightly less and more volume with the shape and atoms relaxed, at 0 K", "program": "dft", "known_error": "In our tests of r²SCAN on three strongly magnetic metals, the net moment's fall with pressure was within 12% of the measured one in two of them, but three times too small in YFe₂, and in 29 crystals whose d ln m/d ln V was 1 or more, another meta-GGA found no magnetic order in half, and typically differed by a factor of two in the rest."}, "notes": ["The remaining notes are on the crystal's structure and ground state.", "r²SCAN puts the magnetic metals Cr, Fe and Co too low in energy beside many of their compounds, so one that has been made can seem unstable, most of all where that element is among its competing phases."], "caution": "The crystal's structure or ground state is in some doubt; see the notes after the results.", "structure": {"cell": {"a": 5.49}, "sites": [["Mn", "4a", 0, 0, 0], ["Fe", "4b", 0.5, 0.5, 0.5], ["Si", "8c", 0.25, 0.25, 0.25]], "relaxed_in": "r²SCAN", "starting_structure": "a calculated one from the Alexandria database"}, "values": {"log_moment_slope_with_log_volume": 2.74, "hydrostatic_bulk_modulus_GPa": 261}, "ground_state": {"method": "r²SCAN", "program": "dft", "energy_above_hull_meV_per_atom": 131, "magnetic_order": "ferromagnetic"}, "notes_on_the_results": {"notes": ["With 2% less and more volume (steps of 0.02 in ln V), and the shape and atoms relaxed, in the same magnetic order, the pressure changes by +5.51 and −4.94 GPa, which is a bulk modulus of 261 GPa.", "The integral of the spin density's size, which is 0.16 μB per atom, changes by −5.51% when squeezed and by +5.43% when stretched, so d ln m/d ln V is 2.74. The net moment changes by −0.021 and +0.020 μB per formula unit.", "The remaining notes are on the crystal's structure and ground state.", "Another structure of this formula, one from the Materials Project in space group P2_1, lies 94 meV per atom below the crystal.", "DFT often gives a metal weak moments that the real one lacks, so this one's may not be real."]}, "run_times": {"this_property": ["r²SCAN relaxation in a fixed cell, 3 runs (4 atoms, 17×17×17 k-mesh, spin-polarised, 1 step): 5 to 7 s each on 16 vCPUs, summing to 18 s."]}}